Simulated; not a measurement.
{"formula": "BaRu(BO3)2", "space_group": "R-3", "property": "effective masses", "method": {"name": "r²SCAN without spin–orbit coupling or phonons, as the bare bands' conductivity masses, averaged over each edge's carriers at 300 K", "program": "The DFT code and BoltzTraP2 26.3.1"}, "notes": ["A carrier's mass is the harmonic mean over directions.", "The distance to the next band is the least at one k-point, among the states within 0.1 eV of the edge.", "The moments are held in their order, which a real crystal may have lost at 300 K. Another order, even of nearly the same energy, can halve or double a heavy mass.", "Values are capped at 50 mₑ. A heavier mass is only rough, and the interpolation's noise can make it far too light.", "The remaining notes are on the crystal's structure and ground state.", "r²SCAN can choose the wrong magnetic order, or give one to a crystal that really has none."], "caution": "Some of these results are doubtful; see the notes after them.", "values": {"electron_mass_mₑ": 4.8, "electron_masses_by_direction_mₑ": {"in the ab plane": 3.2, "along c": "over 50"}, "electron_density_of_states_mass_mₑ": 7.5, "effective_density_of_conduction_states_at_300_K_per_cm3": 5.1e+20, "distance_to_the_next_conduction_band_of_its_spin_eV": 0.0, "hole_mass_mₑ": 2.8, "hole_masses_by_direction_mₑ": {"in the ab plane": 1.9, "along c": "over 50"}, "hole_density_of_states_mass_mₑ": 5.7, "effective_density_of_valence_states_at_300_K_per_cm3": 3.4e+20, "distance_to_the_next_valence_band_of_its_spin_eV": 0.62}, "structure": {"cell": {"a": 5.014, "c": 17.075}, "sites": [["Ba", "3a", 0, 0, 0], ["Ru", "3b", 0, 0, 0.5], ["B", "6c", 0, 0, 0.2288], ["O", "18f", 0.0296, 0.4406, 0.9009]], "relaxed_in": "r²SCAN", "starting_structure": "a calculated one from the Alexandria database"}, "ground_state": {"method": "r²SCAN", "program": "dft", "energy_above_hull_meV_per_atom": 71, "magnetic_order": "antiferromagnetic", "kind_of_order_is_decided_in_this_method": false}, "notes_on_the_results": {"notes": ["Electrons: 3.17 mₑ in the ab plane and 7700 along c, with a harmonic mean of 4.76. Their density-of-states mass, with all bands and valleys, is 7.49 mₑ. Two bands of one spin meet at the edge, to within 5 meV.", "Holes: 1.89 mₑ in the ab plane and 3900 along c, with a harmonic mean of 2.83. Their density-of-states mass, with all bands and valleys, is 5.67 mₑ. At the edge's own wavevector, the next band of its spin lies 0.72 eV lower. Among the states within 0.1 eV of the edge, that vertical distance falls to about 0.62 eV.", "The gap of these bands, 0.33 eV, is well under HSE06's, 1.92, but HSE06 can overstate the gaps of such compounds, so either may be the nearer.", "The real crystal may be a metal, without these band edges.", "The magnetic cell is twice as large as the crystal's primitive cell. That folds the bands, so the next band can be the same one, brought from another wavevector.", "The remaining notes are on the crystal's structure and ground state.", "The magnetic order is undecided, since the lowest states are too close to rank with confidence.", "The gap depends on the order: in r²SCAN and on the same k-points, another state, with a net moment of 2.0 μB per formula unit, has a gap that is 0.07 eV narrower.", "Without a U, the gap in r²SCAN of a compound with moments on an open d shell can be several times too narrow.", "The ground state leaves out spin–orbit coupling, which is strong on Ru, and can change or remove the moments, and with them the order and any gap."], "on_the_method": {"known_error": "We have no test on magnets or on bands as narrow as its electrons', whose masses depend strongly on the functional, and whose real carriers often hop as small polarons."}}, "run_times": {"this_property": ["r²SCAN single point with band energies, 6 runs (20 atoms, 200 k-points, spin-polarised): from 11 s (bands at 13 k-points) to 39 s (bands at 320 k-points) on 16 vCPUs (AMD EPYC), summing to 2.4 min.", "BoltzTraP2, band interpolation and Boltzmann transport (20 atoms, 6 bands, 211 irreducible k-points): 5 s on 4 vCPUs (AMD EPYC).", "Together these used 38 vCPU-minutes."]}}